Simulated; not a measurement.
{"formula": "KNH2SO3", "space_group": "Pbcm", "property": "effective masses", "method": {"name": "r²SCAN without spin–orbit coupling or phonons, as the bare bands' conductivity masses, averaged over each edge's carriers at 300 K", "program": "The DFT code and BoltzTraP2 26.3.1", "known_error": "We have no test on bands as narrow as its holes', whose masses depend strongly on the functional, and whose real carriers often hop as small polarons, while in our tests the electrons' masses of 12 semiconductors were 8% off HSE06's."}, "notes": ["A carrier's mass is the harmonic mean over directions.", "The distance to the next band is the least at one k-point, among the states within 0.1 eV of the edge.", "Coordinates of k are in the reciprocal axes of the conventional cell.", "The remaining notes are on the crystal's structure and ground state.", "The gap in r²SCAN is typically 20 to 30% too narrow, by our tests."], "structure": {"cell": {"a": 5.915, "b": 8.299, "c": 8.194}, "sites": [["K", "4c", 0.1528, 0.25, 0], ["N", "4d", 0.2122, 0.6801, 0.25], ["H", "8e", 0.2638, 0.6185, 0.1489], ["S", "4d", 0.328, 0.8622, 0.25], ["O", "4d", 0.4252, 0.3472, 0.25], ["O", "8e", 0.2421, 0.5636, 0.6005]], "relaxed_in": "r²SCAN", "starting_structure": "a calculated one from the Materials Project"}, "values": {"electron_mass_mₑ": 0.54, "electron_masses_by_direction_mₑ": {"along c": 0.51, "along b": 0.56, "along a": 0.56}, "electron_density_of_states_mass_mₑ": 0.54, "effective_density_of_conduction_states_at_300_K_per_cm3": 9.8e+18, "conduction_bottom_at": "Γ", "distance_to_the_next_conduction_band_eV": 1.67, "hole_mass_mₑ": 5.3, "hole_masses_by_direction_mₑ": {"along b": 3.1, "along a": 5.2, "along c": 18}, "hole_density_of_states_mass_mₑ": 5.7, "effective_density_of_valence_states_at_300_K_per_cm3": 3.5e+20, "valence_top_at": "zone-boundary point k = (0.5, 0, 0)", "distance_to_the_next_valence_band_eV": 0.0}, "ground_state": {"method": "r²SCAN", "program": "dft", "energy_above_hull_meV_per_atom": 69, "magnetic_order": "none"}, "run_times": {"this_property": ["r²SCAN single point with band energies, 5 runs (32 atoms, 24 k-points): from 11 s (bands at 35 k-points) to 51 s (bands at 180 k-points) on 16 vCPUs, summing to 2.3 min.", "r²SCAN single point with band energies (32 atoms, 24 k-points, bands at 8 k-points): 16 s on 4 vCPUs (AMD EPYC).", "BoltzTraP2, band interpolation and Boltzmann transport (32 atoms, 9 bands, 363 irreducible k-points): 12 s on 4 vCPUs (AMD EPYC).", "Together these used 39 vCPU-minutes."]}}